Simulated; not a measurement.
{"formula": "HfSnSi2O7", "space_group": "C2", "property": "point defect", "of": {"defect": "N on O's site", "site": ["O", "2b", 0, 0.6268, 0.5]}, "method": {"name": "HSE06 supercell at one k-point, with the atoms held where r²SCAN left them after a search in PBEsol, and corrected for its size", "program": "VASP 6.6.1, with our DFT code for the band gap and the permittivities, and pydefect 0.10.1 for the correction"}, "notes": ["Only the nearest neighbours are listed, so longer bonds may be left out.", "The remaining notes are on the crystal's structure and ground state.", "The gap in r²SCAN is typically 20 to 30% too narrow, by our tests."], "caution": "Some of these results are doubtful; see the notes after them.", "values": {"host_band_gap_eV": 4.16, "stable_charges": [1, -1], "transition_levels": [{"charges": "+1/-1", "above_valence_band_eV": 1.4, "below_conduction_band_eV": 2.76}]}, "structure": {"cell": {"a": 7.013, "b": 8.667, "c": 4.661, "beta": 100.49}, "sites": [["Hf", "2a", 0, 0, 0], ["Sn", "2a", 0, 0.3931, 0], ["Si", "4c", 0.2111, 0.6812, 0.428], ["O", "2b", 0, 0.6268, 0.5], ["O", "4c", 0.1373, 0.1926, 0.2632], ["O", "4c", 0.1808, 0.8404, 0.2381], ["O", "4c", 0.2081, 0.0447, 0.7575]], "relaxed_in": "r²SCAN", "starting_structure": "a calculated one from the Open Quantum Materials Database"}, "ground_state": {"method": "r²SCAN", "program": "our DFT code", "energy_above_hull_meV_per_atom": 97, "magnetic_order": "none"}, "notes_on_the_results": {"notes": ["Charges from +1 to −1 were calculated, in a supercell of 88 atoms whose images lie 10.6 Å apart. There, at one mean-value k-point, away from Γ, VASP relaxed eleven defect structures with PBEsol, and then, with r²SCAN, the best at each charge that the defect held. A relaxation stops, often at its first step in the second functional, once it is predicted to gain under 4 meV more in the first or 8 meV in the second, and that gain is counted. One that runs out of steps may have up to 50 meV left. The size correction (after Kumagai and Oba) uses a static permittivity of 11 to 68 by axis. Of three sites it is on the one that is lowest at a charge of −1, by 0.17 and 0.35 eV in PBEsol. Its other charges were started only there, and on another site its levels may differ. Of the four sites that O has, only three were calculated.", "VASP then ran HSE06 on three of the defect's structures and on the perfect cell, with the atoms held. Those are the states that were stable in r²SCAN or might become so, and the hybrid hasn't tested any other charge. The valence-band top is the perfect cell's highest level, moved by r²SCAN's step from its k-point to the true top, and the gap of 4.2 eV is HSE06's by our DFT code. These values leave out spin–orbit coupling, which narrows the ground state's gap by 0.04 eV.", "As the Fermi level rises through the gap, the defect's charge goes from +1 to −1. (+1/−1) lies 1.40 eV above the valence-band top and 2.76 eV below the conduction-band bottom. It takes more than one electron at once (negative U), and there the charge 0 lies 0.15 eV higher.", "Counting from the valence-band top, the study from r²SCAN's energies, in the same gap, has (+1/−1) at 1.45 eV.", "At a charge of −1, it has 2 Si at 1.70 Å, where O had 2 Si at 1.65 Å, and lies 0.3 Å off the site. At a charge of +1, it has 2 Si at 1.72 Å and 1 Sn at 2.14 Å, where O had 2 Si at 1.65 Å, and lies 0.5 Å off the site.", "HSE06 often makes so wide a gap too narrow, by a few tenths of an eV or, in the widest, by over 2 eV, so levels may lie further from one edge or both than is given, and one just inside the true gap may be missed."], "on_the_method": {"known_error": "Only two deep acceptors' levels were checked, which were 0.06 and 0.13 eV deeper than measured."}}, "run_times": {"this_property": ["Our DFT code, r²SCAN single point (11 atoms, 75 k-points): 14 s on 4 vCPUs (Intel Xeon).", "Our DFT code, HSE06 single point (11 atoms, 36 k-points): 23 s on 16 vCPUs (AMD EPYC).", "Our DFT code, r²SCAN single point with band energies (11 atoms, 196 k-points, bands at 4 k-points): 20 s on 4 vCPUs (Intel Xeon).", "Our DFT code, r²SCAN DFPT Γ-point phonons, permittivity and Born charges with their ground state (11 atoms, 75 k-points, further k-points of its own for the field's response): 23 s on 16 vCPUs (AMD EPYC).", "pydefect, finite-size charge corrections, 13 runs: 2 to 4 s each on 4 vCPUs (AMD EPYC), summing to 39 s.", "Its runs, timed or not, include those on the perfect crystal, and the semilocal search for the defect's structures."]}}